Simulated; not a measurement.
{"formula": "TiAuZn", "space_group": "P-62m", "property": "Bader charges", "method": {"name": "r²SCAN, with Bader's analysis of the density", "program": "our DFT code", "known_error": "In our tests on over 100 crystals, our DFT code's and VASP's mean charges of an element differed by 0.01 e in the median, and by about 0.3 e at most, in perchlorates, where our DFT code's match a calculation with all the electrons."}, "notes": ["Sites are numbered by element in the order of the structure's list, and are given only where an element's atoms differ by 0.05 e or more.", "A Bader charge is not an oxidation state: in a salt it's usually smaller, and in an alloy it also counts how the atoms share the space.", "Our own script averages the atoms' charges, and gives any maximum of the density on a bond between two like atoms of a non-metal or metalloid to those atoms.", "Electrons between the atoms, as in an electride, count as an atom's unless the density has a maximum there.", "The values leave out spin–orbit coupling.", "The remaining notes are on the crystal's structure and ground state.", "r²SCAN can give a metal moments that are too large, or that the real one lacks, and can choose the wrong order."], "caution": "The crystal's structure or ground state is in some doubt; see the notes after the results.", "structure": {"cell": {"a": 7.423, "c": 3.031}, "sites": [["Ti", "3f", 0.3751, 0, 0], ["Au", "1a", 0, 0, 0], ["Au", "2d", "1/3", "2/3", 0.5], ["Zn", "3g", 0.7083, 0, 0.5]], "relaxed_in": "r²SCAN", "starting_structure": "a calculated one, made by putting other elements into a structure from the Materials Project or the Crystallography Open Database and relaxing it with the learned potential PET-OMat"}, "values": {"mean_charges_e": {"Ti": 1.4, "Au": -1.44, "Zn": 0.04}, "charges_of_unlike_sites_e": {"Au1": -1.26, "Au2": -1.53}, "mean_basin_volumes_Å3": {"Ti": 11.1, "Au": 22.9, "Zn": 14.3}}, "ground_state": {"method": "r²SCAN", "program": "our DFT code", "energy_above_hull_meV_per_atom": 13, "magnetic_order": "ferrimagnetic", "kind_of_order_is_decided_in_this_method": false}, "notes_on_the_results": {"notes": ["The remaining notes are on the crystal's structure and ground state.", "The crystal lies 13 meV per atom above another structure of this formula, one built by analogy with a form of CeAuZn, in space group P6_3/mmc.", "The magnetic order is undecided, since most of the net moment is that of Ti spins, alone or in chains or layers, on which the other spins' couplings largely cancel, and no order was obtained that differs only in that these alternate."]}, "run_times": {"this_property": ["Our DFT code, r²SCAN single point with Bader charges (9 atoms, 768 k-points, spin-polarised): 55 s on 16 vCPUs (AMD EPYC)."]}}